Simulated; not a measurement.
{"formula": "Cs2SiB4O9", "space_group": "C2", "property": "band gap", "method": {"name": "HSE06, without phonons or spin–orbit coupling, but for the values that name the coupling", "program": "dft"}, "values": {"band_gap_eV": 6.44, "gap_type": "direct", "valence_top_at": "Γ", "conduction_bottom_at": "Γ", "least_direct_gap_eV": 6.44, "band_gap_with_spin_orbit_eV": 6.44}, "structure": {"cell": {"a": 9.393, "b": 10.05, "c": 6.716, "beta": 134.14}, "sites": [["Cs", "2a", 0, 0, 0], ["Cs", "2b", 0, 0.2778, 0.5], ["Si", "2a", 0, 0.5154, 0], ["B", "4c", 0.0578, 0.6749, 0.3885], ["B", "4c", 0.2242, 0.816, 0.798], ["O", "2b", 0, 0.5938, 0.5], ["O", "4c", 0.1099, 0.7641, 0.835], ["O", "4c", 0.1255, 0.599, 0.2838], ["O", "4c", 0.1574, 0.422, 0.0311], ["O", "4c", 0.2261, 0.7672, 0.611]], "relaxed_in": "r²SCAN", "starting_structure": "a calculated one from the Materials Project"}, "ground_state": {"method": "r²SCAN", "program": "dft", "energy_above_hull_meV_per_atom": 0, "band_gap_eV": 5.36, "magnetic_order": "none"}, "notes_on_the_results": {"notes": ["Spin–orbit coupling doesn't change the gap in r²SCAN on this structure, and so is taken not to change HSE06's."], "on_the_method": {"known_error": "In our tests on 19 crystals other than halides to which it gave over 6 eV, HSE06 missed the measured gap, mostly an edge of absorption, by 0.65 eV on average, and was usually too narrow."}}, "run_times": {"this_property": ["HSE06 single point with band energies (16 atoms, 3×3×3 k-mesh, bands at 5 k-points): 27 s on 16 vCPUs (AMD EPYC).", "r²SCAN+SOC single point with band energies (16 atoms, 48 k-points, with a search for the band edges over many further k-points): 26 s on 16 vCPUs (AMD EPYC).", "Together these used 14 vCPU-minutes.", "Of these, the runs added for a study of the band edges with spin–orbit coupling (methods run: r²SCAN+SOC) used 6.9 vCPU-minutes.", "A calculation may also rest on runs that weren't added for it."]}}